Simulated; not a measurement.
{"formula": "SnS2", "space_group": "P-3m1", "property": "a first look at the phonon spectrum and its stability", "method": {"name": "harmonic phonons in a learned potential, starting from the crystal as relaxed in r²SCAN+rVV10", "program": "the learned potential PET-OMAD", "settings": {"potential": "PET-OMAD"}, "run_in": "PET-OMAD", "by_quantity": ["standard entropy: PET-OMAD, harmonic, on a structure that the potential relaxed and DFT didn't, at 298 K", "heat capacity: PET-OMAD, harmonic, at constant volume, on a structure that the potential relaxed and DFT didn't, at 298 K", "highest phonon at Γ without LO–TO splitting: PET-OMAD, harmonic, on a structure that the potential relaxed and DFT didn't"], "in_general": "The potential, and not DFT, relaxes the crystal. Force constants come from moving each atom in a supercell. A potential has no electric fields or spins, so the LO–TO splitting is missing. In PET-MAD, 14 of 217 non-magnetic crystals known at room temperature have imaginary modes, and nine in ten of the stable ones' entropies lie within 8% of measured ones (CRC Handbook; Robie and Hemingway, 1995). The potential gives the forces, and no DFT is run. Our own scripts relax the crystal, and find the force constants and frequencies at the calculated wavevectors. phonopy interpolates, and the scripts sum over its modes.", "caveats": ["The potential has no electric fields, so a polar insulator's LO–TO splitting is missing, and the top of its spectrum may be too low. PET-OMAD learned no dispersion forces, so the low modes that move whole layers, chains or molecules are unsure."]}, "notes": ["Harmonic phonons in the learned potential PET-OMAD, which learned PBEsol, from moving each atom in a supercell at least 17 Å across. The potential itself relaxed the crystal, to 23.05 Å³ per atom, and every value here is for that structure, which DFT didn't relax. The potential has no electric fields, so a polar insulator's LO–TO splitting is missing, and the top of its spectrum may be too low. PET-OMAD learned no dispersion forces, so the low modes that move whole layers, chains or molecules are unsure.", "Dispersion: every mode's frequency in cm⁻¹ along three lines from Γ, in the reciprocal axes of the conventional cell, up to the wave that doubles the primitive cell. A point with * is interpolated."], "structure": {"cell": {"a": 3.661, "c": 5.965}, "sites": [["Sn", "1a", 0, 0, 0], ["S", "2d", "1/3", "2/3", 0.2455]], "relaxed_in": "r²SCAN+rVV10", "starting_structure": "a measured one from the Crystallography Open Database"}, "values": {"has_no_imaginary_phonon_by_a_learned_potential": true, "lowest_optical_phonon_at_Γ_(negative_if_imaginary)_by_a_learned_potential_in_cm⁻¹": 200, "highest_phonon_at_Γ_without_the_LO_shift_by_a_learned_potential_in_cm⁻¹": 334, "lowest_phonon_among_the_waves_that_double_the_cell_(negative_if_imaginary)_by_a_learned_potential_in_cm⁻¹": 33, "most_imaginary_phonon_(negative_or_0_if_there_is_none)_by_a_learned_potential_in_cm⁻¹": 0, "top_of_the_phonon_spectrum_by_a_learned_potential_in_cm⁻¹": 351, "mean_phonon_frequency_by_a_learned_potential_in_cm⁻¹": 204, "ratio_of_the_lowest_phonon_gap's_upper_edge_to_its_lower_(1_if_there_is_no_gap)_by_a_learned_potential": 1.11, "zero-point_energy_by_a_learned_potential_in_meV_per_atom": 38.0, "vibrational_entropy_at_298_K_by_a_learned_potential_in_J/(K·mol_of_atoms)": 29.8, "harmonic_heat_capacity_at_298_K_by_a_learned_potential_in_J/(K·mol_of_atoms)": 22.7}, "notes_on_the_results": {"notes": ["Stability: no mode is imaginary at the wavevectors that were calculated, and the interpolation finds none between them, though it can miss a weak instability to a uniform strain.", "At Γ the optical modes are at 200 (×2), 203 (×2), 295 and 334 cm⁻¹. The whole spectrum's top is 351 cm⁻¹.", "On the zone's boundary, where a wave doubles the cell, the lowest mode at each point is 33 cm⁻¹ at A, 71 cm⁻¹ at L and 74 cm⁻¹ at M. The softest has 70% of its kinetic energy on Sn and 30% on S, and moves the atoms mostly perpendicular to c. Sn moves furthest.", "Branches, with each element's share of their kinetic energy: 3 from 0 to 164 cm⁻¹ (78% Sn, 22% S); 6 from 183 to 351 cm⁻¹ (89% S, 11% Sn). The gap between them is 19 cm⁻¹ wide, and the frequency of its upper edge is 1.11 times that of its lower edge.", "The mean frequency is 204 cm⁻¹. By element it is 132 for Sn and 240 for S. At 298 K the root-mean-square displacement along one axis, averaged over all directions, is 0.101 Å for Sn and 0.101 Å for S.", "The zero-point energy is 38.0 meV per atom, and the vibrational free energy, with it, is −8 meV per atom at 298 K, −130 at 600 K and −350 at 1000 K. At 298 K the entropy is 29.8 and the heat capacity at constant volume 22.7 J/(K·mol of atoms), which is 91% of 3R. These leave out anharmonicity, thermal expansion and any part of the electrons or spins.", "Along (ζ, 0, 0), ζ = 0: 0 (×3), 200 (×2), 203 (×2), 295, 334; ζ = 1/8*: 21, 38, 66, 192, 218, 219, 260, 295, 320; ζ = 1/4*: 50, 68, 122, 187, 231, 252, 284, 289, 307; ζ = 3/8*: 70, 85, 157, 184, 240, 259, 275, 286, 303; ζ = 1/2: 74, 92, 163, 183, 244, 255, 282, 290, 302.", "Along (ζ, ζ, 0), ζ = 0: as above; ζ = 1/6: 56, 88, 128, 203, 228, 256, 285, 289, 297; ζ = 1/4*: 70, 113, 147, 220, 246, 255, 280, 289, 291; ζ = 1/3: 69, 137 (×2), 239, 255 (×2), 273, 289 (×2); ζ = 1/2: 74, 92, 163, 183, 244, 255, 282, 290, 302.", "Along (0, 0, ζ), ζ = 0: as above; ζ = 1/8*: 9 (×2), 19, 195 (×2), 209 (×2), 294, 337; ζ = 1/4*: 20 (×2), 36, 190 (×2), 213 (×2), 294, 342; ζ = 3/8*: 30 (×2), 46, 186 (×2), 213 (×2), 293, 348; ζ = 1/2: 33 (×2), 50, 185 (×2), 213 (×2), 293, 351."]}, "run_times": {"this_calculation": ["The learned potential PET-OMAD, relaxation, and finite-displacement phonons in a supercell (216 atoms, 18 displacements): 14 s on 4 vCPUs (AMD EPYC).", "phonopy, phonon spectrum and thermal properties from given force constants (3 atoms): 3 s on 4 vCPUs (AMD EPYC).", "phonopy, phonon dispersion from given force constants (3 atoms): 2 s on 4 vCPUs (AMD EPYC).", "Together these used 76 vCPU-seconds."]}}